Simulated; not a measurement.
{"formula": "SnGe5Te7", "space_group": "Cmc2_1", "property": "electric field gradients and quadrupole couplings", "method": {"name": "r²SCAN+rVV10", "program": "dft", "known_error": "In our tests on 74 crystals, 83 quadrupole couplings of various elements lay typically 10% from the measured ones, and within 25% four times in five, though small ones can be far off."}, "notes": ["The gradients are for atoms at rest. Vzz is the tensor's principal value of largest size. A coupling is the size of eQVzz/h, for the isotope's tabulated quadrupole moment Q (Stone, IAEA, INDC(NDS)-0833, 2021). A site's number counts its element's sites in the structure's order.", "Spin–orbit coupling is left out, which can move the gradients at and beside Sn and Te. In our tests it moved some heavy elements' by next to nothing, and Bi's in Bi₂Se₃ by over half."], "caution": "Some of these results are doubtful; see the notes after them.", "structure": {"cell": {"a": 4.103, "b": 13.884, "c": 25.43}, "sites": [["Sn", "4a", 0, 0.1641, 0], ["Ge", "4a", 0, 0.0001, 0.2676], ["Ge", "4a", 0, 0.2633, 0.3521], ["Ge", "4a", 0, 0.283, 0.6991], ["Ge", "4a", 0, 0.427, 0.1332], ["Ge", "4a", 0, 0.4517, 0.9185], ["Te", "4a", 0, 0.0885, 0.1691], ["Te", "4a", 0, 0.101, 0.8862], ["Te", "4a", 0, 0.1739, 0.4505], ["Te", "4a", 0, 0.1959, 0.6012], ["Te", "4a", 0, 0.3681, 0.8119], ["Te", "4a", 0, 0.3621, 0.2416], ["Te", "4a", 0, 0.4791, 0.5255]], "relaxed_in": "r²SCAN+rVV10", "starting_structure": "a calculated one from the Alexandria database"}, "values": {"sites": {"Sn": {"Vzz_1e21_V_per_m2": 7.5, "asymmetry": 0.55}, "Ge1": {"Vzz_1e21_V_per_m2": -0.29, "asymmetry": 0.9, "Vzz_axis": "at 19° to its shortest bond (to Te)", "isotope": "73Ge", "quadrupole_coupling_size_MHz": 1.39, "highest_NQR_line_MHz": 0.216}, "Ge2": {"Vzz_1e21_V_per_m2": -1.21, "asymmetry": 0.1, "Vzz_axis": "towards a neighbouring Te", "isotope": "73Ge", "quadrupole_coupling_size_MHz": 5.72, "highest_NQR_line_MHz": 0.953}, "Ge3": {"Vzz_1e21_V_per_m2": -1.36, "asymmetry": 0.13, "Vzz_axis": "towards a neighbouring Te", "isotope": "73Ge", "quadrupole_coupling_size_MHz": 6.43, "highest_NQR_line_MHz": 1.07}, "Ge4": {"Vzz_1e21_V_per_m2": 3.14, "asymmetry": 0.28, "Vzz_axis": "towards a neighbouring Te", "isotope": "73Ge", "quadrupole_coupling_size_MHz": 14.9, "highest_NQR_line_MHz": 2.47}, "Ge5": {"Vzz_1e21_V_per_m2": 1.32, "asymmetry": 0.02, "Vzz_axis": "along c", "isotope": "73Ge", "quadrupole_coupling_size_MHz": 6.23, "highest_NQR_line_MHz": 1.04}, "Te1": {"Vzz_1e21_V_per_m2": -5.69, "asymmetry": 0.27}, "Te2": {"Vzz_1e21_V_per_m2": -7.97, "asymmetry": 0.25}, "Te3": {"Vzz_1e21_V_per_m2": -8.84, "asymmetry": 0.83}, "Te4": {"Vzz_1e21_V_per_m2": -4.13, "asymmetry": 0.91}, "Te5": {"Vzz_1e21_V_per_m2": -12.7, "asymmetry": 0.18}, "Te6": {"Vzz_1e21_V_per_m2": -8.34, "asymmetry": 0.2}, "Te7": {"Vzz_1e21_V_per_m2": 10.3, "asymmetry": 0.56}}}, "ground_state": {"method": "r²SCAN+rVV10", "program": "dft", "energy_above_hull_meV_per_atom": 53, "magnetic_order": "none"}, "notes_on_the_results": {"notes": ["At Ge1, a coarser mesh of k-points changes the gradient by 16%.", "At Ge2, a coarser mesh of k-points changes the gradient by 8%.", "At Ge3, a coarser mesh of k-points changes the gradient by 5%.", "By Löwdin's projections, Ge3's p orbital along the axis of Vzz holds 0.77 electrons, and the two across it 0.76 each on average; Ge4's p orbital along the axis of Vzz holds 0.73 electrons, and the two across it 0.76 each on average; Ge5's p orbital along the axis of Vzz holds 0.75 electrons, and the two across it 0.77 each on average. These counts move charge from anions to cations, so they compare only between sites with like neighbours, and to about 0.03 electron. In our tests an imbalance of under 0.2 electron followed the gradient poorly.", "At Sn, Te1, Te2, Te3, Te4, Te5, Te6 and Te7, a coarser mesh of k-points may change the gradient by up to a quarter, or by 0.04 × 10²¹ V/m² where it is small.", "Where the asymmetry is near 1, Vzz's sign and axis say little."]}, "run_times": {"this_property": ["r²SCAN+rVV10 single point with electric field gradients, 2 runs (26 atoms): 83 s (80 k-points) and 2.1 min (150 k-points) on 16 vCPUs (Intel Xeon).", "r²SCAN+rVV10 single point (26 atoms, 160 k-points): 79 s on 16 vCPUs (AMD EPYC).", "Together these used 77 vCPU-minutes."]}}